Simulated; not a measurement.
{"formula": "Na3CrH6", "space_group": "R-3", "property": "refractive index and optical absorption", "method": {"name": "r²SCAN by independent particles, moved to HSE06's gap, without excitons, local fields, phonons or spin–orbit coupling", "program": "dft", "known_error": "We have no test on magnets, and in our tests on 54 other crystals with direct gaps over 1.2 eV, it missed the refractive index measured below the gap by 3% on average."}, "notes": ["In a magnet one shift for all transitions is crude, and those within an ion's own shell, which colour many such crystals, are missing.", "HSE06 can open a false gap in a magnetic chalcogenide, pnictide or intermetallic compound of V, Cr, Fe, Co or Ni that is really a metal, or make a real gap far too wide: in one of our tests three times the measured one.", "The onsets share the error of HSE06's gap. In our tests on 44 magnetic insulators of 3d metals, HSE06 missed the measured gap, mostly an edge of absorption, by 0.7 eV on average, and was usually too wide.", "Coordinates of k are in the reciprocal axes of the conventional cell.", "The remaining notes are on the crystal's structure and ground state.", "r²SCAN can choose the wrong magnetic order, or give one to a crystal that really has none."], "caution": "The crystal's structure or ground state is in some doubt; see the notes after the results.", "structure": {"cell": {"a": 5.437, "c": 13.126}, "sites": [["Na", "3a", 0, 0, 0], ["Na", "6c", 0, 0, 0.2545], ["Cr", "3b", 0, 0, 0.5], ["H", "18f", 0.0473, 0.4485, 0.242]], "relaxed_in": "r²SCAN", "starting_structure": "a calculated one, made by putting other elements into a structure from the Materials Project or the Crystallography Open Database and relaxing it with the learned potential PET-OMat"}, "values": {"refractive_index_at_long_wavelengths": 1.71, "electronic_permittivity": 2.94, "refractive_index_at_589_nm": 1.75, "refractive_index_at_589_nm_by_polarisation": {"across c": 1.75, "along c": 1.76}, "birefringence_at_long_wavelengths": 0.005, "birefringence_at_589_nm": 0.006, "abbe_number": 28, "onset_of_direct_absorption_at_1_per_μm_eV": 5.35, "onset_above_band_gap_eV": 0.65, "onset_of_direct_absorption_at_10_per_μm_eV": 5.96, "direct_absorption_at_589_nm_per_μm": 0, "efficiency_of_an_ideal_solar_cell_0.5_μm_thick_by_direct_absorption_percent": 0.0}, "ground_state": {"method": "r²SCAN", "program": "dft", "energy_above_hull_meV_per_atom": 0, "magnetic_order": "ferromagnetic", "kind_of_order_is_decided_in_this_method": false}, "notes_on_the_results": {"notes": ["Every transition is moved up by 1.64 eV, which makes the least direct gap 4.90 eV, as in HSE06. The band gap in HSE06 is 4.70 eV, and without phonons nothing is absorbed between the two.", "The transition across r²SCAN's least direct gap, at the zone-boundary point k = (0, 0.5, 1), is forbidden or nearly so: its Kane energy 2|p|²/m is under 0.01 eV. The first transition at that point whose mean Kane energy is 1 eV or more lies 1.19 eV higher.", "Direct absorption that is under 1 per μm, but can still matter in a thick piece, begins at the least direct gap of 4.90 eV.", "The polarisations' onsets lie close together: their spread, from where one reaches 1 per μm to where all do, is 0.04 eV.", "Up to 12 eV, the mean ε₂, smoothed by 0.1 eV, has peaks of 4.4 at 6.6 eV and 5.3 at 7.5 eV.", "The remaining notes are on the crystal's structure and ground state.", "The magnetic order is undecided, since the lowest states are too close to rank with confidence.", "The gap depends on the order: in r²SCAN and on the same k-points, another state, with opposed spins and no net moment, has a gap that is 0.20 eV wider.", "Without a U, the gap in r²SCAN of a compound with moments on an open d shell can be several times too narrow."]}, "run_times": {"this_property": ["HSE06 single point with band energies (10 atoms, 4×4×4 k-mesh, bands at 1 k-point, spin-polarised): 10 s on 16 vCPUs (AMD EPYC).", "r²SCAN single point with independent-particle optics (10 atoms, 484 k-points, 242-point k-mesh for the optics, 57 bands, k·p interpolation between the k-points, spin-polarised): 12 s on 16 vCPUs (AMD EPYC).", "r²SCAN single point with independent-particle optics (10 atoms, 484 k-points, 1 k-point for the optics, 21 empty bands, spin-polarised): 15 s on 16 vCPUs (AMD EPYC).", "Together these used 9.9 vCPU-minutes."]}}